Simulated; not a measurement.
{"formula": "C35H38O5", "space_group": "P1", "property": "spin–orbit splittings at the band edges", "method": {"name": "r²SCAN with spin–orbit coupling", "program": "dft", "known_error": "In our tests on 11 semiconductors with no atom heavier than tellurium, r²SCAN's split-off energies were typically 5% under the measured ones (in Carrier and Wei, arXiv:cond-mat/0403409), while its gaps are usually too narrow, and its spin splittings have had only one test against measurement (Sakano et al., arXiv:1205.3005)."}, "notes": ["The bands, and so the gap, were made self-consistent with spin–orbit coupling, with no atom moved.", "Coordinates of k are in the reciprocal axes of the conventional cell.", "The remaining notes are on the crystal's structure and ground state.", "In a crystal of molecules, the gap in r²SCAN+rVV10 was typically 35 to 45% narrower than by G₀W₀ in our tests."], "structure": {"cell": {"a": 8.031, "b": 9.713, "c": 9.805, "alpha": 79.74, "beta": 69.76, "gamma": 66.63}, "sites": [["C", "1a", 0, 0, 0], ["C", "1a", 0.0024, 0.144, 0.4316], ["C", "1a", 0.0701, 0.9386, 0.846], ["C", "1a", 0.0975, 0.2502, 0.4376], ["C", "1a", 0.1305, 0.3587, 0.1777], ["C", "1a", 0.1695, 0.9479, 0.0595], ["C", "1a", 0.1825, 0.8425, 0.1761], ["C", "1a", 0.1608, 0.7661, 0.8432], ["C", "1a", 0.2352, 0.2733, 0.2901], ["C", "1a", 0.2894, 0.7135, 0.6887], ["C", "1a", 0.3412, 0.7906, 0.2251], ["C", "1a", 0.3181, 1.0015, -0.0055], ["C", "1a", 0.3684, 0.542, 0.6901], ["C", "1a", 0.3735, 0.4686, 0.5779], ["C", "1a", 0.4404, 0.4547, 0.8009], ["C", "1a", 0.451, 0.3125, 0.5756], ["C", "1a", 0.4546, 0.7714, 0.6351], ["C", "1a", 0.4887, 0.8441, 0.1593], ["C", "1a", 0.4756, 0.9507, 0.0443], ["C", "1a", 0.4701, 0.8689, 0.5123], ["C", "1a", 0.5184, 0.299, 0.7986], ["C", "1a", 0.5243, 0.227, 0.6857], ["C", "1a", 0.595, 0.7254, 0.7041], ["C", "1a", 0.6259, 0.9143, 0.4563], ["C", "1a", 0.681, 0.401, 0.1096], ["C", "1a", 0.7507, 0.7704, 0.6487], ["C", "1a", 0.7561, 0.2449, 0.1085], ["C", "1a", 0.768, 0.8637, 0.5232], ["C", "1a", 0.7621, 0.4863, -0.003], ["C", "1a", 0.8452, 0.4949, 0.3852], ["C", "1a", 0.9121, 0.1714, 0.9935], ["C", "1a", 0.916, 0.4141, 0.8812], ["C", "1a", 0.9518, 0.4026, 0.4946], ["C", "1a", 0.978, 0.5033, 0.2361], ["C", "1a", 0.9885, 0.2585, 0.8788], ["H", "1a", 0.0243, 0.4672, 0.5164], ["H", "1a", 0.0098, 0.6543, 0.98], ["H", "1a", 0.0679, 0.8013, 0.2316], ["H", "1a", 0.0612, 0.2909, 0.1567], ["H", "1a", 0.1088, 0.0374, 0.387], ["H", "1a", 0.1069, 0.2067, 0.7857], ["H", "1a", 0.0786, 0.8624, 0.6263], ["H", "1a", 0.1807, 0.1985, 0.5139], ["H", "1a", 0.1752, 0.9855, 0.7747], ["H", "1a", 0.2271, 0.3806, 0.0739], ["H", "1a", 0.2468, 0.7241, 0.9176], ["H", "1a", 0.3136, 0.3377, 0.3033], ["H", "1a", 0.3458, 0.7122, 0.3185], ["H", "1a", 0.3108, 0.0858, 0.9059], ["H", "1a", 0.3145, 0.5346, 0.4928], ["H", "1a", 0.3406, 0.1656, 0.2469], ["H", "1a", 0.3627, 0.905, 0.4576], ["H", "1a", 0.4371, 0.5065, 0.8914], ["H", "1a", 0.4552, 0.2569, 0.4871], ["H", "1a", 0.577, 0.2346, 0.8845], ["H", "1a", 0.6114, 0.8046, 0.1984], ["H", "1a", 0.5864, 0.1057, 0.6825], ["H", "1a", 0.5873, 0.9965, -0.0036], ["H", "1a", 0.5594, 0.4565, 0.1997], ["H", "1a", 0.5876, 0.65, 0.7997], ["H", "1a", 0.6392, 0.9854, 0.3575], ["H", "1a", 0.6938, 0.179, 0.1971], ["H", "1a", 0.7058, 0.6077, -0.0005], ["H", "1a", 0.755, 0.4389, 0.3758], ["H", "1a", 0.753, 0.6079, 0.4207], ["H", "1a", 0.8608, 0.7301, 0.7017], ["H", "1a", 0.8471, 0.9213, 0.8333], ["H", "1a", 0.8477, 0.3886, 0.5976], ["H", "1a", 0.8913, 0.8964, 0.4778], ["H", "1a", 0.9025, 0.8424, 0.1107], ["H", "1a", 0.9162, 0.1221, 0.5405], ["H", "1a", 0.9086, 0.1899, 0.3629], ["H", "1a", 0.9813, 0.4788, 0.7928], ["O", "1a", 0.0129, 0.7077, 0.8852], ["O", "1a", 0.1773, 0.7667, 0.5922], ["O", "1a", 0.8527, 0.95, 0.0922], ["O", "1a", 0.9169, 0.9876, 0.7856], ["O", "1a", 0.9636, 0.6237, 0.166]], "relaxed_in": "r²SCAN+rVV10", "starting_structure": "a measured one from the Crystallography Open Database"}, "values": {"r²SCAN_gap_without_the_coupling_eV": 4.07, "r²SCAN_gap_with_the_coupling_eV": 4.07, "valence_top_at": "near k = (0.08, 0.42, 0.42)", "conduction_bottom_at": "zone-boundary point k = (0.5, 0.5, 0)", "valence_spin_splitting_meV": 1, "conduction_spin_splitting_meV": 0, "conduction_spin_splitting_coefficient_α_eV_Å": "under 0.05"}, "ground_state": {"method": "r²SCAN+rVV10", "program": "dft", "energy_above_hull_meV_per_atom": 156, "magnetic_order": "none"}, "notes_on_the_results": {"notes": ["Without the coupling, neither edge is a threefold level that lies clear of the other bands, so no split-off energy is given.", "Spins at the valence edge: the band's two branches lie within 1 meV of each other. The edge lies 0.133 Å⁻¹ from the zone-boundary point k = (0, 0.5, 0.5), where time reversal makes them meet, and 6.3 meV higher than the band there. That is more than the splitting, so the edge has been moved by something else, and no linear coefficient describes it.", "Spins at the conduction edge: the band's two branches lie within 1 meV of each other. Near the zone-boundary point k = (0.5, 0.5, 0) they have no splitting that is linear in k, or one with a coefficient under 0.05 eV Å.", "The remaining notes are on the crystal's structure and ground state.", "Its volume ends 6% smaller than in the measured structure from which it began. The calculation leaves out thermal and zero-point expansion."]}, "run_times": {"this_property": ["r²SCAN single point, 2 runs (78 atoms): 20 s (18 k-points) and 36 s (75 k-points) on 16 vCPUs.", "r²SCAN single point with band energies, 3 runs (78 atoms, 18 k-points): from 41 s (bands at 15 k-points) to 69 s (bands at 60 k-points) on 16 vCPUs (Intel Xeon), summing to 3.0 min.", "r²SCAN+SOC single point with band energies (78 atoms, 18 k-points, with a search for the band edges over many further k-points): 3.7 min on 16 vCPUs (Intel Xeon).", "Together these used 2.0 vCPU-hours."]}}